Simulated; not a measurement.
{"formula": "Rb3Sc3ZrSe8", "space_group": "R-3m", "property": "electric field gradients and quadrupole couplings", "method": {"name": "r²SCAN+rVV10", "program": "dft", "known_error": "In our tests on 74 crystals, 83 quadrupole couplings of various elements lay typically 10% from the measured ones, and within 25% four times in five, though small ones can be far off."}, "notes": ["The gradients are for atoms at rest. Vzz is the tensor's principal value of largest size. A coupling is the size of eQVzz/h, for the isotope's tabulated quadrupole moment Q (Stone, IAEA, INDC(NDS)-0833, 2021). A site's number counts its element's sites in the structure's order.", "The remaining notes are on the crystal's structure and ground state.", "The gap in r²SCAN+rVV10 is typically 20 to 30% too narrow, by our tests."], "caution": "Some of these results are doubtful; see the notes after them.", "values": {"sites": {"Rb": {"Vzz_1e21_V_per_m2": -6.71, "asymmetry": 0.56, "isotope": "87Rb", "quadrupole_coupling_size_MHz": 21.6, "highest_NQR_line_MHz": 11.4}, "Sc": {"Vzz_1e21_V_per_m2": -0.34, "asymmetry": 0.92, "Vzz_axis": "towards a neighbouring Se", "isotope": "45Sc", "quadrupole_coupling_size_MHz": 1.8, "highest_NQR_line_MHz": 0.35}, "Zr": {"Vzz_1e21_V_per_m2": 0.3, "asymmetry": 0.0, "isotope": "91Zr", "quadrupole_coupling_size_MHz": 1.26, "highest_NQR_line_MHz": 0.377}, "Se1": {"Vzz_1e21_V_per_m2": 0.013, "asymmetry": 0.0}, "Se2": {"Vzz_1e21_V_per_m2": 1.58, "asymmetry": 0.34}}}, "structure": {"cell": {"a": 7.844, "c": 24.005}, "sites": [["Rb", "9d", 0.5, 0, 0.5], ["Sc", "9e", 0.5, 0, 0], ["Zr", "3a", 0, 0, 0], ["Se", "6c", 0, 0, 0.2711], ["Se", "18h", 0.1665, 0.8335, 0.0627]], "relaxed_in": "r²SCAN+rVV10", "starting_structure": "a calculated one from the Alexandria database"}, "ground_state": {"method": "r²SCAN+rVV10", "program": "dft", "energy_above_hull_meV_per_atom": 1, "magnetic_order": "none"}, "notes_on_the_results": {"notes": ["Where the asymmetry is near 1, Vzz's sign and axis say little."]}, "run_times": {"this_property": ["r²SCAN+rVV10 single point with electric field gradients (15 atoms, 108 k-points): 26 s on 4 vCPUs (Intel Xeon)."]}}